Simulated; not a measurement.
{"formula": "MgRuSb", "space_group": "Pnma", "property": "optical response and colour of a metal", "method": {"name": "r²SCAN", "program": "dft", "known_error": "In our tests on 21 metals, its reflectance near 633 nm missed the measured one by 4 percentage points in the median, but by 19 to 28 in copper, TiN and AuAl₂, and in an earlier test by 38 in VN."}, "notes": ["The spectrum is that of independent particles, without local fields or spin–orbit coupling. The free electrons' damping isn't calculated, but taken as 0.1 eV. The transitions between bands are smeared by 0.1 eV, and their lifetimes, which would smooth peaks and dips, are left out.", "A reflectance is a flat surface's at normal incidence, and the colour is that of its mirror reflection in daylight. They and ε are means over polarisations. The film is free-standing and has that mean ε, and the sunlight is AM1.5G. The sphere is far smaller than the wavelength, and a value for a range is a mean over photon energy. The dip is the lowest clear local minimum from 390 to 750 nm, and its place is only rough.", "The lowest plasmon is taken as the first energy at which ε₁ rises through zero with an ε₂ under 2, or under 5 if that zero is sharp. The strongest peak of energy loss can lie far higher. Over 8 eV ε₁ often grazes zero, so the plasmon can be many eV wide, and another zero could have counted. Its energy hasn't been tested against measurement."], "caution": "The crystal's structure or ground state is in some doubt; see the notes after the results.", "values": {"unscreened_plasma_energy_of_free_electrons_eV": 3.04, "least_unscreened_plasma_energy_over_polarisations_eV": 2.32, "polarisation_of_plasmon_and_onset": "along b", "lowest_plasmon_eV": 17.3, "interband_onset_eV": null, "reflectance_percent": {"450 nm": 50, "550 nm": 47, "633 nm": 45, "650 nm": 45}, "permittivity_at_633_nm": {"ε1": 5.5, "ε2": 15}, "dip_in_reflectance": {"wavelength_nm": 610, "reflectance_percent": 44}, "interband_ε2": {"0.5 eV": 32, "0.75 eV": 17, "1 eV": 18, "1.25 eV": 24, "1.5 eV": 23, "2 eV": 15, "3 eV": 13, "5 eV": 8.1}, "colour_CIELAB": {"L*": 74, "a*": -3, "b*": -3, "C*": 4}, "sunlight_absorbed_by_an_opaque_piece_percent": 50, "daylight_through_a_10_nm_film_percent": 26, "width_of_hyperbolic_range_eV": 0.0, "absorption_of_a_small_sphere_in_water_um2_per_um3": {"400 to 700 nm": 14, "700 to 1350 nm": 4.9}, "mean_interband_ε2_from_800_to_2500_nm": 21}, "structure": {"cell": {"a": 7.078, "b": 4.448, "c": 7.294}, "sites": [["Mg", "4c", 0.0139, 0.25, 0.1848], ["Ru", "4c", 0.3557, 0.25, 0.9618], ["Sb", "4c", 0.2137, 0.25, 0.6306]], "relaxed_in": "r²SCAN", "starting_structure": "a calculated one from the Alexandria database"}, "ground_state": {"method": "r²SCAN", "program": "dft", "energy_above_hull_meV_per_atom": 101, "magnetic_order": "none"}, "notes_on_the_results": {"notes": ["The free electrons' plasma energy is 3.04 eV (2.3 along a, 4.1 along b and 2.4 along c). The plasmon is given for light polarised along b, where the crystal conducts best. That polarisation's ε₁ first rises through zero at 0.77 eV, but with an ε₂ of 16 that is too damped to count as a plasmon. The lowest zero that is sharp, or has little loss, is the plasmon at 17.30 eV.", "Up to 8 eV, the mean ε₂ of the transitions between bands has local peaks of 25 at 1.2 eV and 19 at 2.4 eV. For light polarised along b, the ε₂ of the transitions between bands is already over 1 at 0.3 eV, the lowest energy that is looked at, so no onset is given. A clear window, in which it stays under 1 just above the plasmon, is looked for only where the plasmon lies under 5 eV.", "At 633 nm, by axis, ε is 9.1 + 11i along a, 4.7 + 16i along b and 2.7 + 19i along c. Depending on the polarisation, it reflects 38% along a, 46% along b and 50% along c, a contrast of 12 points.", "The absorption of a small sphere of it in water has no strong, clear peak between 0.5 and 5 eV, but rises to 47 μm² per μm³ by 5 eV. The sphere's plasmon needs ε₁ near −3.5 and a small ε₂.", "From 2.39 eV to 4.00 eV, ε₁ is negative for one polarisation and positive for another, and that is the widest of several such stretches. But to count as hyperbolic it has to be larger in size than ε₂ in both, and no such range is 0.05 eV wide. Within that stretch it comes nearest at 2.68 eV, where ε is 11 + 16i along a, −4.6 + 15i along b and −0.70 + 15i along c.", "The remaining notes are on the crystal's structure and ground state.", "The crystal lies 101 meV per atom above another structure of this formula, one from Alexandria in space group P4/nmm."]}, "run_times": {"this_property": ["r²SCAN single point with independent-particle optics (12 atoms, 240 k-points, 60-point k-mesh for the optics, 171 bands, k·p interpolation between the k-points): 61 s on 4 vCPUs (AMD EPYC)."]}}